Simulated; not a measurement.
{"material": "amorphous Si₇₅Y₂₅ oxynitride with 40% N", "nominal_atomic_percent": {"N": 24.39, "O": 36.59, "Si": 29.27, "Y": 9.76}, "how_its_cells_were_made": "The learned potential PET-MAD-S 1.6 cooled 6 melts of about 102 atoms (starting temperature 3600 to 4100 K) at 79 to 91 K/ps, with its pressure corrected to DFT's, to 45% of their starting temperature, and then to 300 K in a few ps. VASP, in r²SCAN+rVV10 without spin, then relaxed each glass's atoms and volume at 0 K. Springs kept the hot anions from pairing. So fast a quench leaves more disorder than a real glass has, and the composition may really crystallise or unmix.", "cells": 6, "density": {"method": "The volume that VASP's r²SCAN+rVV10 gave after the learned potential's quench.", "known_error": "It was 4% from the measured density (root mean square) in 45 oxide glasses and dense films.", "g_per_cm3": 3.39}, "thermal_conductivity": {"method": "Calculated by the harmonic theory of Allen and Feldman, in r²SCAN+rVV10 without spin, by our plane-wave PAW DFT code. That relaxed each cell's atoms again at its volume, to 0.003 eV/Å, and found its force constants by perturbation theory, at 500 eV and Γ. They were interpolated to 4×4×4 wavevectors, with the long-ranged forces of the Born charges. A mode's diffusivity sums its couplings to the others by the heat flux, and we gave that sum's delta function a Gaussian's standard deviation of 1.4 to 1.5 meV, which is four spacings of the lower half of the modes. The modes have Bose–Einstein statistics, and the structure is frozen at every temperature. Anharmonicity, the long free paths of sound waves, any electrons' heat and a film's interfaces are left out.", "known_error": "It usually reads low, and it failed its check on films. For about 55 bulk oxide glasses at room temperature, it gave a median 0.8 of the measured value, and 0.65 to 1.1 for eight in ten. About a quarter of those were measured as diffusivities, which we multiplied by our own heat capacities. For 19 oxide and nitride films the median was 0.8 too, but that range was 0.5 to 1.6, and it predicted the changes between one laboratory's films no better than assuming none. In–Zn and In–Ga–Zn oxides read 0.45 to 0.75, and no oxide of Hf or Zr could be checked. Other temperatures are nearly unchecked, and the cold values can be much lower still, as Si₃N₄'s was at 100 K.", "numerical_tests": "In tests on three to fourteen oxide cells each, other k-points, a higher cutoff or HSE06 moved the value at 300 K by under 2%. Twice the atoms moved Al₂O₃'s by 2%, and SiO₂'s by −1 ± 8%. VASP's force constants, with our own sum, agreed within 3% in two cells.", "cautions": ["Some of these results are doubtful; see the notes after them."], "at_300_k_w_per_m_k": 0.845, "its_standard_error_over_the_cells": 0.03, "by_cell_at_300_k_w_per_m_k": {"1": 0.962, "2": 0.806, "3": 0.734, "4": 0.827, "5": 0.898, "6": 0.843}, "thermal_diffusivity_at_300_k_mm2_per_s": 0.422, "by_temperature_w_per_m_k": {"100 K": 0.384, "150 K": 0.555, "200 K": 0.681, "250 K": 0.775, "300 K": 0.845, "400 K": 0.941, "500 K": 1.0, "600 K": 1.04}, "notes_on_the_results": {"cautions": ["In cell 5, some interpolated modes away from Γ are imaginary, and are left out."]}}, "minimum_thermal_conductivity": {"method": "Cahill and Pohl's formula, for comparison, with the speeds of sound from Voigt's averages of VASP's r²SCAN+rVV10 elastic constants. For those a learned potential proposed how the ions follow a strain.", "known_error": "For about 75 oxides and nitrides, the value at 300 K was a median 1.0 times the measured one, and 0.7 to 1.6 for eight in ten. Such cells' Young's moduli average about a fifth under the measured ones, so the speeds are probably a tenth low.", "longitudinal_and_transverse_speeds_km_per_s": [6.71, 3.69], "at_300_k_w_per_m_k": 1.2, "at_high_temperature_w_per_m_k": 1.4}, "thermodynamics": {"method": "Our harmonic sums over the same r²SCAN+rVV10 modes of our DFT code, at constant volume.", "known_error": "They weren't checked against measurements. They leave out anharmonicity, expansion, the glass transition and the configurational entropy.", "heat_capacity_j_per_g_k": {"100 K": 0.202, "150 K": 0.325, "200 K": 0.43, "250 K": 0.518, "300 K": 0.59, "400 K": 0.697, "500 K": 0.767, "600 K": 0.814}, "vibrational_entropy_at_300_k_j_per_k_and_mole_of_atoms": 14.2, "zero_point_energy_mev_per_atom": 97.1}, "vibrations": {"method": "Our sums over the same harmonic r²SCAN+rVV10 modes and Allen–Feldman diffusivities of our DFT code, with the cells pooled. A participation ratio is 1 where all atoms share a mode's energy equally.", "known_error": "They weren't checked against measurements. In four cells of various glasses, VASP's wavenumbers agreed within about 5 cm⁻¹ (root mean square). So small a cell describes the lowest band poorly, and overstates a localised mode's participation ratio.", "columns": ["per cent of the modes", "their mean diffusivity in mm²/s", "per cent of the conductivity at 300 K", "their mean participation ratio at Γ", "per cent of the infrared intensity at Γ, by the Born charges of every cell"], "by_wavenumber_per_cm": {"0 to 100": [4.7, 0.831, 14.7, 0.18, 0.5], "100 to 200": [12.9, 0.547, 25.9, 0.29, 2.5], "200 to 300": [12.7, 0.441, 19.0, 0.43, 3.3], "300 to 400": [12.8, 0.409, 16.0, 0.46, 4.6], "400 to 500": [11.8, 0.363, 11.4, 0.43, 9.0], "500 to 600": [8.3, 0.285, 5.3, 0.36, 7.1], "600 to 700": [6.1, 0.218, 2.4, 0.28, 5.2], "700 to 800": [6.8, 0.173, 1.7, 0.24, 9.0], "800 to 900": [6.4, 0.152, 1.1, 0.17, 18.4], "900 to 1000": [7.7, 0.186, 1.2, 0.17, 20.8], "1000 to 1100": [6.1, 0.236, 0.9, 0.16, 13.2], "1100 to 1200": [2.9, 0.216, 0.3, 0.09, 5.1], "1200 to 1300": [0.7, 0.046, 0.0, 0.02, 1.4]}}, "dielectric_response": {"method": "Perturbation theory in r²SCAN+rVV10 by our DFT code, on a shifted 2×2×2 mesh, with the ions' part from the harmonic modes at Γ. One soft mode can dominate that part in a cell, so these are medians over every cell.", "known_error": "These weren't themselves checked against measurements. In 356 oxide cells both constants were a median 2% above those of a method in VASP, whose static constant erred by about 25% against measured oxides. That one was 1.6 to 1.8 times too high for five of nine films with much La or Zr, and only 0.4 to 0.6 of the four highest measured constants, those of Nb₂O₅, SrTa₂O₆, LaLuO₃ and a bismuth borate.", "electronic_dielectric_constant": 3.38, "static_dielectric_constant": 9.58, "mean_born_charges_e": {"N": -2.31, "O": -1.98, "Si": 3.17, "Y": 3.65}}, "run_times": ["r²SCAN+rVV10 relaxation, perturbation theory with a field and Allen–Feldman sums in our DFT code, 6 runs (100 to 105 atoms): 319 to 502 s each on 16 vCPUs (AMD EPYC)."]}